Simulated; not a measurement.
{"formula": "Co", "space_group": "P6_3/mmc", "property": "sound speeds, the Debye temperature, and rough estimates of the thermal conductivity", "method": {"name": "Christoffel's equation for sound, starting from the crystal as relaxed in r²SCAN+rVV10", "program": "dft", "in_general": "The elastic constants, from strained cells in the ground state's own method, give the speeds and the Debye temperature. Cahill's model gives the conductivity of a glass, and Slack's formula a rough one for the crystal, with no scattering calculated and the anharmonicity guessed from Poisson's ratio. In our test on 51 measured crystals, with r²SCAN's elastic constants, Slack's was typically off by a factor of 2.6, either way. The ground state's own program gives the stresses. Our own scripts fit the elastic constants to them, and apply the published formulas."}, "values": {"longitudinal_sound_speed_of_a_polycrystal_in_km/s": null, "shear_sound_speed_of_a_polycrystal_in_km/s": null, "Debye_mean_of_the_sound_speeds_in_km/s": null, "highest_sound_speed_in_any_direction_in_km/s": null, "lowest_sound_speed_in_any_direction_in_km/s": null, "acoustic_impedance_of_a_polycrystal_in_MRayl": null, "Debye_temperature_from_the_elastic_constants_in_K": null, "least_lattice_thermal_conductivity_at_300_K_by_Cahill's_model_in_W/(m_K)": null, "lattice_thermal_conductivity_at_300_K_by_Slack's_formula_in_W/(m_K)": null}, "structure": {"cell": {"a": 2.464, "c": 4.004}, "sites": [["Co", "2c", "1/3", "2/3", 0.25]], "relaxed_in": "r²SCAN+rVV10", "starting_structure": "a measured one from the Crystallography Open Database"}, "notes_on_the_results": {"notes": ["Sound, from the elastic constants by the DFT code's r²SCAN+rVV10: not settled. A strained cell lies 2.6 meV per atom lower than it would if its stress were linear in the strain, so the stresses give no reliable elastic constants. That can happen where a strain lets an open shell's orbitals or spins settle into another state, or where the crystal is near an instability."]}, "run_times": {"this_calculation": ["r²SCAN+rVV10 relaxation in a fixed cell for the elastic constants, 5 runs (2 atoms, 21,780 k-points, spin-polarised): from 13 s (1 step) to 12 min (12 steps) on 16 vCPUs, summing to 17 min."]}}